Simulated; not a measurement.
{"series": "Ions by the loss of X from GaH2X, in the gas", "what_changes": "the ligand X", "about": "These values are gathered from the members' own records, and the series may have further members that aren't given here. A pair of members is compared in the methods that have both. The methods disagree on it if two put it in opposite orders, each by more than any stated margin, and it's otherwise too close to tell if one is within that margin. Signs are counted likewise. A percentage is null where the mean size is within the margin. Agreement between methods doesn't show that they're right.", "quantities": [{"quantity": "the threshold at 0 K of dissociative attachment, with the electron on what is lost, in eV", "methods_and_checks": ["A threshold is the least energy that an electron has to bring for the parts at rest, with no barrier or resonance calculated, and a negative one means that the step gives out energy. Single points in PySCF, in a triple-zeta basis with diffuse functions (quadruple zeta for CCSD(T)), on ωB97X-D3(BJ) structures, with a shared spin–orbit shift and, unless the value is vertical, zero-point energy. A member may never have been made. Each ion has the lowest form that any start reached. Other isomers weren't searched for, and may lie lower. Thresholds of attachment aren't checked against measurements."], "members": [{"member": "e⁻ + GaH3 → GaH2 + H⁻ (X = H)", "ωB97M-V": 2.64, "PBE0-D3(BJ)": 2.69, "r²SCAN-D4": 2.63, "B2GP-PLYP-D3(BJ)": 2.85, "CCSD(T)": 2.72}, {"member": "e⁻ + GaH2Me → GaH2 + CH3⁻ (X = Me)", "ωB97M-V": 3.17, "PBE0-D3(BJ)": 3.2, "r²SCAN-D4": 3.11, "B2GP-PLYP-D3(BJ)": 3.23, "CCSD(T)": 3.18}, {"member": "e⁻ + GaH2Et → GaH2 + C2H5⁻ (X = Et)", "ωB97M-V": 3.24, "PBE0-D3(BJ)": 3.28, "r²SCAN-D4": 3.18, "B2GP-PLYP-D3(BJ)": 3.33, "CCSD(T)": 3.27}, {"member": "e⁻ + GaH2Ph → GaH2 + Ph⁻ (X = Ph)", "ωB97M-V": 2.59, "PBE0-D3(BJ)": 2.68, "r²SCAN-D4": 2.6, "B2GP-PLYP-D3(BJ)": 2.75, "CCSD(T)": 2.67}, {"member": "e⁻ + GaH2(SiMe3) → GaH2 + SiMe3⁻ (X = SiMe3, trimethylsilyl)", "ωB97M-V": 2.06, "PBE0-D3(BJ)": 2.14, "r²SCAN-D4": 2.08, "B2GP-PLYP-D3(BJ)": 2.2, "CCSD(T)": 2.06}, {"member": "e⁻ + GaH2F → GaH2 + F⁻ (X = F)", "ωB97M-V": 2.31, "PBE0-D3(BJ)": 2.29, "r²SCAN-D4": 2.33, "B2GP-PLYP-D3(BJ)": 2.34, "CCSD(T)": 2.4}, {"member": "e⁻ + GaH2Cl → GaH2 + Cl⁻ (X = Cl)", "ωB97M-V": 0.97, "PBE0-D3(BJ)": 0.99, "r²SCAN-D4": 0.97, "B2GP-PLYP-D3(BJ)": 1.04, "CCSD(T)": 1.04}, {"member": "e⁻ + GaH2Br → GaH2 + Br⁻ (X = Br)", "ωB97M-V": 0.66, "PBE0-D3(BJ)": 0.69, "r²SCAN-D4": 0.65, "B2GP-PLYP-D3(BJ)": 0.74, "CCSD(T)": 0.7}, {"member": "e⁻ + GaH2I → GaH2 + I⁻ (X = I)", "ωB97M-V": 0.27, "PBE0-D3(BJ)": 0.32, "r²SCAN-D4": 0.27, "B2GP-PLYP-D3(BJ)": 0.4, "CCSD(T)": 0.31}, {"member": "e⁻ + GaH2(NH2) → GaH2 + NH2⁻ (X = NH2, amido)", "ωB97M-V": 3.29, "PBE0-D3(BJ)": 3.31, "r²SCAN-D4": 3.26, "B2GP-PLYP-D3(BJ)": 3.35, "CCSD(T)": 3.32}, {"member": "e⁻ + GaH2(NHMe) → GaH2 + NHMe⁻ (X = NHMe, methylamido)", "ωB97M-V": 3.27, "PBE0-D3(BJ)": 3.27, "r²SCAN-D4": 3.22, "B2GP-PLYP-D3(BJ)": 3.38, "CCSD(T)": 3.34}, {"member": "e⁻ + GaH2(NHtBu) → GaH2 + NHtBu⁻ (X = NHtBu, tert-butylamido)", "ωB97M-V": 2.97, "PBE0-D3(BJ)": 2.98, "r²SCAN-D4": 2.89, "B2GP-PLYP-D3(BJ)": 3.07, "CCSD(T)": 3.03}, {"member": "e⁻ + GaH2(NMe2) → GaH2 + NMe2⁻ (X = NMe2, dimethylamido)", "ωB97M-V": 2.93, "PBE0-D3(BJ)": 2.89, "r²SCAN-D4": 2.82, "B2GP-PLYP-D3(BJ)": 3.06, "CCSD(T)": 3.06}, {"member": "e⁻ + GaH2(NEtMe) → GaH2 + NEtMe⁻ (X = NEtMe, ethylmethylamido)", "ωB97M-V": 2.8, "PBE0-D3(BJ)": 2.76, "r²SCAN-D4": 2.68, "B2GP-PLYP-D3(BJ)": 2.92, "CCSD(T)": 2.92}, {"member": "e⁻ + GaH2(NEt2) → GaH2 + NEt2⁻ (X = NEt2, diethylamido)", "ωB97M-V": 2.69, "PBE0-D3(BJ)": 2.66, "r²SCAN-D4": 2.56, "B2GP-PLYP-D3(BJ)": 2.82, "CCSD(T)": 2.8}, {"member": "e⁻ + GaH2(NiPr2) → GaH2 + NiPr2⁻ (X = NiPr2, diisopropylamido)", "ωB97M-V": 2.62, "PBE0-D3(BJ)": 2.6, "r²SCAN-D4": 2.49, "B2GP-PLYP-D3(BJ)": 2.75}, {"member": "e⁻ + GaH2(hmds) → GaH2 + hmds⁻ (X = hmds, bis(trimethylsilyl)amido)", "ωB97M-V": 1.5, "PBE0-D3(BJ)": 1.53, "r²SCAN-D4": 1.42, "B2GP-PLYP-D3(BJ)": 1.66}, {"member": "e⁻ + GaH2(OH) → GaH2 + OH⁻ (X = OH, hydroxo)", "ωB97M-V": 2.85, "PBE0-D3(BJ)": 2.86, "r²SCAN-D4": 2.86, "B2GP-PLYP-D3(BJ)": 2.89, "CCSD(T)": 2.89}, {"member": "e⁻ + GaH2(OMe) → GaH2 + OCH3⁻ (X = OMe, methoxo)", "ωB97M-V": 2.48, "PBE0-D3(BJ)": 2.42, "r²SCAN-D4": 2.41, "B2GP-PLYP-D3(BJ)": 2.58, "CCSD(T)": 2.59}, {"member": "e⁻ + GaH2(OEt) → GaH2 + OEt⁻ (X = OEt, ethoxo)", "ωB97M-V": 2.38, "PBE0-D3(BJ)": 2.32, "r²SCAN-D4": 2.28, "B2GP-PLYP-D3(BJ)": 2.48, "CCSD(T)": 2.48}, {"member": "e⁻ + GaH2(OiPr) → GaH2 + OiPr⁻ (X = OiPr, isopropoxo)", "ωB97M-V": 2.31, "PBE0-D3(BJ)": 2.26, "r²SCAN-D4": 2.21, "B2GP-PLYP-D3(BJ)": 2.41, "CCSD(T)": 2.4}, {"member": "e⁻ + GaH2(OtBu) → GaH2 + OtBu⁻ (X = OtBu, tert-butoxo)", "ωB97M-V": 2.26, "PBE0-D3(BJ)": 2.22, "r²SCAN-D4": 2.17, "B2GP-PLYP-D3(BJ)": 2.36, "CCSD(T)": 2.34}, {"member": "e⁻ + GaH2(OSiMe3) → GaH2 + OSiMe3⁻ (X = OSiMe3, trimethylsiloxo)", "ωB97M-V": 1.83, "PBE0-D3(BJ)": 1.83, "r²SCAN-D4": 1.78, "B2GP-PLYP-D3(BJ)": 1.94, "CCSD(T)": 1.87}, {"member": "e⁻ + GaH2(SMe) → GaH2 + SMe⁻ (X = SMe, methanethiolato)", "ωB97M-V": 1.72, "PBE0-D3(BJ)": 1.79, "r²SCAN-D4": 1.77, "B2GP-PLYP-D3(BJ)": 1.84, "CCSD(T)": 1.78}], "agreement": {"margin": 0.05, "all methods": {"on_each_member's_sign": {"agree": 24, "disagree": 0}, "on_each_pair's_order": {"agree": 257, "disagree": 2, "too_close_to_tell": 17}}, "PBE0-D3(BJ) against ωB97M-V": {"on_each_member's_sign": {"agree": 24, "disagree": 0}, "on_each_pair's_order": {"agree": 260, "disagree": 0, "too_close_to_tell": 16}, "mean_difference": 0.00708, "mean_absolute_difference_as_percent_of_the_mean_size": 1.6, "mean_absolute_difference_in_changes_between_members_as_percent_of_their_mean_size": 5.7}, "r²SCAN-D4 against ωB97M-V": {"on_each_member's_sign": {"agree": 24, "disagree": 0}, "on_each_pair's_order": {"agree": 258, "disagree": 0, "too_close_to_tell": 18}, "mean_difference": -0.0488, "mean_absolute_difference_as_percent_of_the_mean_size": 2.5, "mean_absolute_difference_in_changes_between_members_as_percent_of_their_mean_size": 7.0}, "B2GP-PLYP-D3(BJ) against ωB97M-V": {"on_each_member's_sign": {"agree": 24, "disagree": 0}, "on_each_pair's_order": {"agree": 263, "disagree": 0, "too_close_to_tell": 13}, "mean_difference": 0.107, "mean_absolute_difference_as_percent_of_the_mean_size": 4.6, "mean_absolute_difference_in_changes_between_members_as_percent_of_their_mean_size": 5.0}, "CCSD(T) against ωB97M-V": {"on_each_member's_sign": {"agree": 22, "disagree": 0}, "on_each_pair's_order": {"agree": 221, "disagree": 0, "too_close_to_tell": 10}, "mean_difference": 0.0673, "mean_absolute_difference_as_percent_of_the_mean_size": 2.9, "mean_absolute_difference_in_changes_between_members_as_percent_of_their_mean_size": 4.6}}}, {"quantity": "the threshold at 0 K of dissociative ionisation, in eV", "methods_and_checks": ["A threshold is the least energy that an electron has to bring for the parts at rest, with no barrier or resonance calculated, and a negative one means that the step gives out energy. Single points in PySCF, in a triple-zeta basis with diffuse functions (quadruple zeta for CCSD(T)), on ωB97X-D3(BJ) structures, with a shared spin–orbit shift and, unless the value is vertical, zero-point energy. A member may never have been made. Each ion has the lowest form that any start reached. Other isomers weren't searched for, and may lie lower. The check that follows covers only the members that are marked as within it. On 16 measured thresholds of dissociative ionisation (of halomethanes, three hydrides and three carbonyls), ωB97M-V is off by a mean of 0.25 eV (2.1%), which passes the limit of 3% that was set beforehand, as do its trends."], "members": [{"member": "e⁻ + GaH3 → GaH2⁺ + H + 2 e⁻ (X = H)", "ωB97M-V": 10.36, "PBE0-D3(BJ)": 10.32, "r²SCAN-D4": 10.47, "B2GP-PLYP-D3(BJ)": 10.31, "CCSD(T)": 10.44}, {"member": "e⁻ + GaH2Me → GaH2⁺ + CH3 + 2 e⁻ (X = Me)", "ωB97M-V": 10.18, "PBE0-D3(BJ)": 10.17, "r²SCAN-D4": 10.14, "B2GP-PLYP-D3(BJ)": 10.13, "CCSD(T)": 10.24}, {"member": "e⁻ + GaH2Et → GaH2⁺ + C2H5 + 2 e⁻ (X = Et)", "ωB97M-V": 9.95, "PBE0-D3(BJ)": 9.93, "r²SCAN-D4": 9.9, "B2GP-PLYP-D3(BJ)": 9.94, "CCSD(T)": 10.05}, {"member": "e⁻ + GaH2Ph → GaH2⁺ + Ph + 2 e⁻ (X = Ph)", "ωB97M-V": 10.67, "PBE0-D3(BJ)": 10.64, "r²SCAN-D4": 10.61, "B2GP-PLYP-D3(BJ)": 10.76, "CCSD(T)": 10.79}, {"member": "e⁻ + GaH2(SiMe3) → GaH2⁺ + SiMe3 + 2 e⁻ (X = SiMe3, trimethylsilyl)", "ωB97M-V": 9.94, "PBE0-D3(BJ)": 9.9, "r²SCAN-D4": 9.93, "B2GP-PLYP-D3(BJ)": 9.92, "CCSD(T)": 9.98}, {"member": "e⁻ + GaH2F → GaH2⁺ + F + 2 e⁻ (X = F)", "ωB97M-V": 12.61, "PBE0-D3(BJ)": 12.56, "r²SCAN-D4": 12.78, "B2GP-PLYP-D3(BJ)": 12.65, "CCSD(T)": 12.74}, {"member": "e⁻ + GaH2Cl → GaH2⁺ + Cl + 2 e⁻ (X = Cl)", "ωB97M-V": 11.52, "PBE0-D3(BJ)": 11.55, "r²SCAN-D4": 11.7, "B2GP-PLYP-D3(BJ)": 11.5, "CCSD(T)": 11.56}, {"member": "e⁻ + GaH2Br → GaH2⁺ + Br + 2 e⁻ (X = Br)", "ωB97M-V": 10.85, "PBE0-D3(BJ)": 10.99, "r²SCAN-D4": 11.14, "B2GP-PLYP-D3(BJ)": 10.93, "CCSD(T)": 10.96}, {"member": "e⁻ + GaH2I → GaH2⁺ + I + 2 e⁻ (X = I)", "ωB97M-V": 10.15, "PBE0-D3(BJ)": 10.33, "r²SCAN-D4": 10.44, "B2GP-PLYP-D3(BJ)": 10.27, "CCSD(T)": 10.25}, {"member": "e⁻ + GaH2(NH2) → GaH2⁺ + NH2 + 2 e⁻ (X = NH2, amido)", "ωB97M-V": 10.92, "PBE0-D3(BJ)": 10.9, "r²SCAN-D4": 10.96, "B2GP-PLYP-D3(BJ)": 10.95, "CCSD(T)": 11.04}, {"member": "e⁻ + GaH2(NHMe) → GaH2⁺ + NHMe + 2 e⁻ (X = NHMe, methylamido)", "ωB97M-V": 10.61, "PBE0-D3(BJ)": 10.59, "r²SCAN-D4": 10.64, "B2GP-PLYP-D3(BJ)": 10.69, "CCSD(T)": 10.78}, {"member": "e⁻ + GaH2(NHtBu) → GaH2⁺ + NHtBu + 2 e⁻ (X = NHtBu, tert-butylamido)", "ωB97M-V": 10.66, "PBE0-D3(BJ)": 10.63, "r²SCAN-D4": 10.68, "B2GP-PLYP-D3(BJ)": 10.75, "CCSD(T)": 10.84}, {"member": "e⁻ + GaH2(NMe2) → GaH2⁺ + NMe2 + 2 e⁻ (X = NMe2, dimethylamido)", "ωB97M-V": 10.36, "PBE0-D3(BJ)": 10.33, "r²SCAN-D4": 10.38, "B2GP-PLYP-D3(BJ)": 10.47, "CCSD(T)": 10.57}, {"member": "e⁻ + GaH2(NEtMe) → GaH2⁺ + NEtMe + 2 e⁻ (X = NEtMe, ethylmethylamido)", "ωB97M-V": 10.32, "PBE0-D3(BJ)": 10.3, "r²SCAN-D4": 10.35, "B2GP-PLYP-D3(BJ)": 10.44, "CCSD(T)": 10.55}, {"member": "e⁻ + GaH2(NEt2) → GaH2⁺ + NEt2 + 2 e⁻ (X = NEt2, diethylamido)", "ωB97M-V": 10.31, "PBE0-D3(BJ)": 10.28, "r²SCAN-D4": 10.32, "B2GP-PLYP-D3(BJ)": 10.44, "CCSD(T)": 10.54}, {"member": "e⁻ + GaH2(NiPr2) → GaH2⁺ + NiPr2 + 2 e⁻ (X = NiPr2, diisopropylamido)", "ωB97M-V": 10.32, "PBE0-D3(BJ)": 10.28, "r²SCAN-D4": 10.31, "B2GP-PLYP-D3(BJ)": 10.44}, {"member": "e⁻ + GaH2(hmds) → GaH2⁺ + hmds + 2 e⁻ (X = hmds, bis(trimethylsilyl)amido)", "ωB97M-V": 11.06, "PBE0-D3(BJ)": 11.01, "r²SCAN-D4": 11.03, "B2GP-PLYP-D3(BJ)": 11.23}, {"member": "e⁻ + GaH2(OH) → GaH2⁺ + OH + 2 e⁻ (X = OH, hydroxo)", "ωB97M-V": 11.52, "PBE0-D3(BJ)": 11.48, "r²SCAN-D4": 11.63, "B2GP-PLYP-D3(BJ)": 11.57, "CCSD(T)": 11.67}, {"member": "e⁻ + GaH2(OMe) → GaH2⁺ + OCH3 + 2 e⁻ (X = OMe, methoxo)", "ωB97M-V": 10.9, "PBE0-D3(BJ)": 10.84, "r²SCAN-D4": 10.96, "B2GP-PLYP-D3(BJ)": 11.03, "CCSD(T)": 11.13}, {"member": "e⁻ + GaH2(OEt) → GaH2⁺ + OEt + 2 e⁻ (X = OEt, ethoxo)", "note": "OEt keeps 1 imaginary mode, of up to 64i cm⁻¹, which pushing the atoms that way didn't remove.", "ωB97M-V": 10.89, "PBE0-D3(BJ)": 10.82, "r²SCAN-D4": 10.94, "B2GP-PLYP-D3(BJ)": 11.04, "CCSD(T)": 11.14}, {"member": "e⁻ + GaH2(OiPr) → GaH2⁺ + OiPr + 2 e⁻ (X = OiPr, isopropoxo)", "ωB97M-V": 10.99, "PBE0-D3(BJ)": 10.93, "r²SCAN-D4": 11.05, "B2GP-PLYP-D3(BJ)": 11.13, "CCSD(T)": 11.23}, {"member": "e⁻ + GaH2(OtBu) → GaH2⁺ + OtBu + 2 e⁻ (X = OtBu, tert-butoxo)", "ωB97M-V": 10.99, "PBE0-D3(BJ)": 10.92, "r²SCAN-D4": 11.04, "B2GP-PLYP-D3(BJ)": 11.14, "CCSD(T)": 11.23}, {"member": "e⁻ + GaH2(OSiMe3) → GaH2⁺ + OSiMe3 + 2 e⁻ (X = OSiMe3, trimethylsiloxo)", "ωB97M-V": 11.68, "PBE0-D3(BJ)": 11.61, "r²SCAN-D4": 11.71, "B2GP-PLYP-D3(BJ)": 11.85, "CCSD(T)": 11.92}, {"member": "e⁻ + GaH2(SMe) → GaH2⁺ + SMe + 2 e⁻ (X = SMe, methanethiolato)", "ωB97M-V": 10.48, "PBE0-D3(BJ)": 10.53, "r²SCAN-D4": 10.63, "B2GP-PLYP-D3(BJ)": 10.51, "CCSD(T)": 10.58}], "agreement": {"margin": 0.05, "all methods": {"on_each_member's_sign": {"agree": 24, "disagree": 0}, "on_each_pair's_order": {"agree": 234, "disagree": 17, "too_close_to_tell": 25}}, "PBE0-D3(BJ) against ωB97M-V": {"on_each_member's_sign": {"agree": 24, "disagree": 0}, "on_each_pair's_order": {"agree": 243, "disagree": 3, "too_close_to_tell": 30}, "mean_difference": -0.0167, "mean_absolute_difference_as_percent_of_the_mean_size": 0.5, "mean_absolute_difference_in_changes_between_members_as_percent_of_their_mean_size": 8.5}, "r²SCAN-D4 against ωB97M-V": {"on_each_member's_sign": {"agree": 24, "disagree": 0}, "on_each_pair's_order": {"agree": 239, "disagree": 8, "too_close_to_tell": 29}, "mean_difference": 0.0625, "mean_absolute_difference_as_percent_of_the_mean_size": 0.7, "mean_absolute_difference_in_changes_between_members_as_percent_of_their_mean_size": 15.4}, "B2GP-PLYP-D3(BJ) against ωB97M-V": {"on_each_member's_sign": {"agree": 24, "disagree": 0}, "on_each_pair's_order": {"agree": 252, "disagree": 0, "too_close_to_tell": 24}, "mean_difference": 0.0771, "mean_absolute_difference_as_percent_of_the_mean_size": 0.8, "mean_absolute_difference_in_changes_between_members_as_percent_of_their_mean_size": 11.8}, "CCSD(T) against ωB97M-V": {"on_each_member's_sign": {"agree": 22, "disagree": 0}, "on_each_pair's_order": {"agree": 210, "disagree": 0, "too_close_to_tell": 21}, "mean_difference": 0.153, "mean_absolute_difference_as_percent_of_the_mean_size": 1.4, "mean_absolute_difference_in_changes_between_members_as_percent_of_their_mean_size": 11.9}}}, {"quantity": "the threshold at 0 K of dissociative attachment, with the electron on what remains, in eV", "methods_and_checks": ["A threshold is the least energy that an electron has to bring for the parts at rest, with no barrier or resonance calculated, and a negative one means that the step gives out energy. Single points in PySCF, in a triple-zeta basis with diffuse functions (quadruple zeta for CCSD(T)), on ωB97X-D3(BJ) structures, with a shared spin–orbit shift and, unless the value is vertical, zero-point energy. A member may never have been made. Each ion has the lowest form that any start reached. Other isomers weren't searched for, and may lie lower. Thresholds of attachment aren't checked against measurements."], "members": [{"member": "e⁻ + GaH3 → GaH2⁻ + H (X = H)", "ωB97M-V": 2.22, "PBE0-D3(BJ)": 2.16, "r²SCAN-D4": 2.21, "B2GP-PLYP-D3(BJ)": 2.28, "CCSD(T)": 2.25}, {"member": "e⁻ + GaH2Me → GaH2⁻ + CH3 (X = Me)", "ωB97M-V": 2.04, "PBE0-D3(BJ)": 2.01, "r²SCAN-D4": 1.88, "B2GP-PLYP-D3(BJ)": 2.11, "CCSD(T)": 2.05}, {"member": "e⁻ + GaH2Et → GaH2⁻ + C2H5 (X = Et)", "ωB97M-V": 1.81, "PBE0-D3(BJ)": 1.77, "r²SCAN-D4": 1.64, "B2GP-PLYP-D3(BJ)": 1.91, "CCSD(T)": 1.86}, {"member": "e⁻ + GaH2Ph → GaH2⁻ + Ph (X = Ph)", "ωB97M-V": 2.53, "PBE0-D3(BJ)": 2.47, "r²SCAN-D4": 2.35, "B2GP-PLYP-D3(BJ)": 2.74, "CCSD(T)": 2.6}, {"member": "e⁻ + GaH2(SiMe3) → GaH2⁻ + SiMe3 (X = SiMe3, trimethylsilyl)", "ωB97M-V": 1.8, "PBE0-D3(BJ)": 1.74, "r²SCAN-D4": 1.66, "B2GP-PLYP-D3(BJ)": 1.89, "CCSD(T)": 1.79}, {"member": "e⁻ + GaH2F → GaH2⁻ + F (X = F)", "ωB97M-V": 4.47, "PBE0-D3(BJ)": 4.39, "r²SCAN-D4": 4.52, "B2GP-PLYP-D3(BJ)": 4.62, "CCSD(T)": 4.55}, {"member": "e⁻ + GaH2Cl → GaH2⁻ + Cl (X = Cl)", "ωB97M-V": 3.37, "PBE0-D3(BJ)": 3.39, "r²SCAN-D4": 3.43, "B2GP-PLYP-D3(BJ)": 3.47, "CCSD(T)": 3.37}, {"member": "e⁻ + GaH2Br → GaH2⁻ + Br (X = Br)", "ωB97M-V": 2.71, "PBE0-D3(BJ)": 2.83, "r²SCAN-D4": 2.88, "B2GP-PLYP-D3(BJ)": 2.9, "CCSD(T)": 2.77}, {"member": "e⁻ + GaH2I → GaH2⁻ + I (X = I)", "ωB97M-V": 2.01, "PBE0-D3(BJ)": 2.17, "r²SCAN-D4": 2.17, "B2GP-PLYP-D3(BJ)": 2.24, "CCSD(T)": 2.06}, {"member": "e⁻ + GaH2(NH2) → GaH2⁻ + NH2 (X = NH2, amido)", "ωB97M-V": 2.78, "PBE0-D3(BJ)": 2.74, "r²SCAN-D4": 2.69, "B2GP-PLYP-D3(BJ)": 2.92, "CCSD(T)": 2.85}, {"member": "e⁻ + GaH2(NHMe) → GaH2⁻ + NHMe (X = NHMe, methylamido)", "ωB97M-V": 2.47, "PBE0-D3(BJ)": 2.43, "r²SCAN-D4": 2.37, "B2GP-PLYP-D3(BJ)": 2.66, "CCSD(T)": 2.59}, {"member": "e⁻ + GaH2(NHtBu) → GaH2⁻ + NHtBu (X = NHtBu, tert-butylamido)", "ωB97M-V": 2.52, "PBE0-D3(BJ)": 2.47, "r²SCAN-D4": 2.42, "B2GP-PLYP-D3(BJ)": 2.72, "CCSD(T)": 2.65}, {"member": "e⁻ + GaH2(NMe2) → GaH2⁻ + NMe2 (X = NMe2, dimethylamido)", "ωB97M-V": 2.22, "PBE0-D3(BJ)": 2.17, "r²SCAN-D4": 2.12, "B2GP-PLYP-D3(BJ)": 2.45, "CCSD(T)": 2.38}, {"member": "e⁻ + GaH2(NEtMe) → GaH2⁻ + NEtMe (X = NEtMe, ethylmethylamido)", "ωB97M-V": 2.18, "PBE0-D3(BJ)": 2.14, "r²SCAN-D4": 2.08, "B2GP-PLYP-D3(BJ)": 2.41, "CCSD(T)": 2.35}, {"member": "e⁻ + GaH2(NEt2) → GaH2⁻ + NEt2 (X = NEt2, diethylamido)", "ωB97M-V": 2.17, "PBE0-D3(BJ)": 2.12, "r²SCAN-D4": 2.06, "B2GP-PLYP-D3(BJ)": 2.41, "CCSD(T)": 2.34}, {"member": "e⁻ + GaH2(NiPr2) → GaH2⁻ + NiPr2 (X = NiPr2, diisopropylamido)", "ωB97M-V": 2.18, "PBE0-D3(BJ)": 2.11, "r²SCAN-D4": 2.04, "B2GP-PLYP-D3(BJ)": 2.41}, {"member": "e⁻ + GaH2(hmds) → GaH2⁻ + hmds (X = hmds, bis(trimethylsilyl)amido)", "ωB97M-V": 2.92, "PBE0-D3(BJ)": 2.85, "r²SCAN-D4": 2.76, "B2GP-PLYP-D3(BJ)": 3.21}, {"member": "e⁻ + GaH2(OH) → GaH2⁻ + OH (X = OH, hydroxo)", "ωB97M-V": 3.38, "PBE0-D3(BJ)": 3.32, "r²SCAN-D4": 3.37, "B2GP-PLYP-D3(BJ)": 3.55, "CCSD(T)": 3.48}, {"member": "e⁻ + GaH2(OMe) → GaH2⁻ + OCH3 (X = OMe, methoxo)", "ωB97M-V": 2.76, "PBE0-D3(BJ)": 2.68, "r²SCAN-D4": 2.69, "B2GP-PLYP-D3(BJ)": 3.0, "CCSD(T)": 2.94}, {"member": "e⁻ + GaH2(OEt) → GaH2⁻ + OEt (X = OEt, ethoxo)", "note": "OEt keeps 1 imaginary mode, of up to 64i cm⁻¹, which pushing the atoms that way didn't remove.", "ωB97M-V": 2.75, "PBE0-D3(BJ)": 2.66, "r²SCAN-D4": 2.68, "B2GP-PLYP-D3(BJ)": 3.01, "CCSD(T)": 2.94}, {"member": "e⁻ + GaH2(OiPr) → GaH2⁻ + OiPr (X = OiPr, isopropoxo)", "ωB97M-V": 2.85, "PBE0-D3(BJ)": 2.77, "r²SCAN-D4": 2.78, "B2GP-PLYP-D3(BJ)": 3.11, "CCSD(T)": 3.04}, {"member": "e⁻ + GaH2(OtBu) → GaH2⁻ + OtBu (X = OtBu, tert-butoxo)", "ωB97M-V": 2.85, "PBE0-D3(BJ)": 2.76, "r²SCAN-D4": 2.77, "B2GP-PLYP-D3(BJ)": 3.12, "CCSD(T)": 3.04}, {"member": "e⁻ + GaH2(OSiMe3) → GaH2⁻ + OSiMe3 (X = OSiMe3, trimethylsiloxo)", "ωB97M-V": 3.54, "PBE0-D3(BJ)": 3.45, "r²SCAN-D4": 3.45, "B2GP-PLYP-D3(BJ)": 3.83, "CCSD(T)": 3.73}, {"member": "e⁻ + GaH2(SMe) → GaH2⁻ + SMe (X = SMe, methanethiolato)", "ωB97M-V": 2.34, "PBE0-D3(BJ)": 2.37, "r²SCAN-D4": 2.36, "B2GP-PLYP-D3(BJ)": 2.48, "CCSD(T)": 2.39}], "agreement": {"margin": 0.05, "all methods": {"on_each_member's_sign": {"agree": 24, "disagree": 0}, "on_each_pair's_order": {"agree": 235, "disagree": 16, "too_close_to_tell": 25}}, "PBE0-D3(BJ) against ωB97M-V": {"on_each_member's_sign": {"agree": 24, "disagree": 0}, "on_each_pair's_order": {"agree": 243, "disagree": 4, "too_close_to_tell": 29}, "mean_difference": -0.0375, "mean_absolute_difference_as_percent_of_the_mean_size": 2.5, "mean_absolute_difference_in_changes_between_members_as_percent_of_their_mean_size": 8.8}, "r²SCAN-D4 against ωB97M-V": {"on_each_member's_sign": {"agree": 24, "disagree": 0}, "on_each_pair's_order": {"agree": 240, "disagree": 7, "too_close_to_tell": 29}, "mean_difference": -0.0621, "mean_absolute_difference_as_percent_of_the_mean_size": 3.8, "mean_absolute_difference_in_changes_between_members_as_percent_of_their_mean_size": 15.4}, "B2GP-PLYP-D3(BJ) against ωB97M-V": {"on_each_member's_sign": {"agree": 24, "disagree": 0}, "on_each_pair's_order": {"agree": 252, "disagree": 0, "too_close_to_tell": 24}, "mean_difference": 0.191, "mean_absolute_difference_as_percent_of_the_mean_size": 7.3, "mean_absolute_difference_in_changes_between_members_as_percent_of_their_mean_size": 12.0}, "CCSD(T) against ωB97M-V": {"on_each_member's_sign": {"agree": 22, "disagree": 0}, "on_each_pair's_order": {"agree": 210, "disagree": 0, "too_close_to_tell": 21}, "mean_difference": 0.102, "mean_absolute_difference_as_percent_of_the_mean_size": 3.9, "mean_absolute_difference_in_changes_between_members_as_percent_of_their_mean_size": 11.6}}}]}